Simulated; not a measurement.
{"formula": "Cd2SiO4", "space_group": "Fddd", "property": "a first look at the mean thermal expansion and, from orthorhombic up, each axis's", "method": {"name": "quasi-harmonic phonons in a learned potential, starting from the crystal as relaxed in r²SCAN", "program": "the learned potential PET-OMAD", "settings": {"potential": "PET-OMAD"}, "run_in": "PET-OMAD", "by_quantity": ["bulk modulus: PET-OMAD, Reuss's bound at 300 K, on a structure that the potential relaxed and DFT didn't", "Grüneisen parameter: PET-OMAD, quasi-harmonic to first order, on a structure that the potential relaxed and DFT didn't, at 300 K", "heat capacity: PET-OMAD, quasi-harmonic to first order, at constant pressure, on a structure that the potential relaxed and DFT didn't, at 300 K", "linear thermal expansion: PET-OMAD, quasi-harmonic to first order, on a structure that the potential relaxed and DFT didn't, at 300 K; a mean over directions", "mean linear thermal expansion: PET-OMAD, quasi-harmonic to first order, on a structure that the potential relaxed and DFT didn't; a mean over directions"], "in_general": "The potential, not DFT, relaxes the crystal, whose phonons are calculated with it pulled and pushed. Grüneisen's relation gives the expansion, at the volume of 0 K. A potential's phonons can change erratically with strain. Which axis expands most is often wrong. The potential gives the forces and stresses. Our own scripts relax the crystal and take its compliance and force constants by finite differences, phonopy interpolates those, and the scripts sum over the modes.", "caveats": ["In our test PET-OMAD ranked the axes rightly for only 11 of 22 crystals. It leaves out electrons, spins, defects, melting and other changes of phase, and any anharmonicity beyond the modes' shift with strain.", "This first-order formula was chosen here over the full quasi-harmonic one because it matched measured expansions better, and this crystal may have been among those compared."]}, "caution": "Some of these results are doubtful; see the notes after them.", "values": {"mean_linear_thermal_expansion_at_300_K_by_a_learned_potential_in_10⁻⁶/K": 4.6, "mean_linear_thermal_expansion_from_300_to_1000_K_by_a_learned_potential_in_10⁻⁶/K": 5.8, "mean_Grüneisen_parameter_at_300_K_by_a_learned_potential": 0.64, "thermal_pressure_coefficient_at_300_K_by_a_learned_potential_in_MPa/K": 1.59, "Reuss_bulk_modulus_at_300_K_by_a_learned_potential_in_GPa": "112.7 (and 117.4 at 0 K without vibrations)", "heat_capacity_at_constant_pressure_at_300_K_by_a_learned_potential_in_J/(K·mol_of_atoms)": 19.0, "thermal_expansion_along_a_at_300_K_by_a_learned_potential_in_10⁻⁶/K": 8.6, "thermal_expansion_along_b_at_300_K_by_a_learned_potential_in_10⁻⁶/K": 0.4, "thermal_expansion_along_c_at_300_K_by_a_learned_potential_in_10⁻⁶/K": 5.0}, "structure": {"origin_choice": 2, "cell": {"a": 6.013, "b": 9.815, "c": 11.871}, "sites": [["Cd", "16f", 0.125, 0.4407, 0.125], ["Si", "8a", 0.125, 0.125, 0.125], ["O", "32h", 0.0306, 0.2709, 0.4488]], "relaxed_in": "r²SCAN", "starting_structure": "a calculated one from the Materials Project"}, "notes_on_the_results": {"notes": ["Thermal expansion, quasi-harmonic to first order, in the learned potential PET-OMAD, which learned PBEsol. The potential itself relaxed the crystal, to 12.50 Å³ per atom, and every value here is for that structure, which DFT didn't relax. The phonons are on a dense mesh, with the crystal pulled and pushed a little. The axes are those of its cell in Fddd, with a = 6.01, b = 9.82 and c = 11.86 Å. The values along them are very unsure: the length of our pulls alone can part two equivalent directions by 10 × 10⁻⁶/K, as it did when hcp Zr was treated as orthorhombic. In our test PET-OMAD ranked the axes rightly for only 11 of 22 crystals. It leaves out electrons, spins, defects, melting and other changes of phase, and any anharmonicity beyond the modes' shift with strain.", "At 300 K the mean linear coefficient is 4.6 × 10⁻⁶/K: 8.6 along a, 0.4 along b and 5.0 along c. The mean coefficient is 1.1 at 100 K, 3.5 at 200 K, 5.3 at 400 K, 5.7 at 500 K, 6.1 at 700 K, 6.3 at 1000 K and 6.4 at 1300 K, and averages 5.8 from 300 to 1000 K. The modes and the stiffness are kept as at 0 K, so a real crystal's coefficient usually rises further when hot.", "At 300 K the coefficient is the mean Grüneisen parameter, 0.64, times the heat capacity, 2.50 J/(K cm³), over three times the bulk modulus, 114.3 GPa by Reuss's bound, all at the volume that zero-point motion gives at 0 K. The first two multiply to the thermal pressure coefficient, by which the pressure rises at fixed volume: 1.59 MPa/K.", "The lowest third of the modes, at 111 cm⁻¹ on average and with 76% of their kinetic energy on Cd, have a Grüneisen parameter of −0.08, and add −0.3 × 10⁻⁶/K to the mean coefficient. For the middle third (287 cm⁻¹, 77% on O) those are 1.45 and 4.0, and for the highest (689 cm⁻¹, 74% on O) 0.66 and 0.9.", "Modes with a negative Grüneisen parameter, which stiffen as the crystal swells, take 2.7 × 10⁻⁶/K from the mean coefficient, which is 37% of what the rest adds. They lie at 80 cm⁻¹ on average, with 86% of their kinetic energy on Cd.", "If the cell were held, the thermal pressure would grow by 2.21 along a, 1.01 along b and 2.46 along c, in MPa/K. The compliances that turn that into strain, at the volume of 0 K, are S₁₁ = 9.07, S₂₂ = 7.95, S₃₃ = 6.19, S₁₂ = −1.78, S₁₃ = −3.94 and S₂₃ = −1.51 per TPa.", "Zero-point motion changes the static crystal's volume by +0.62%, and warming to 300 K by a further +0.20%. That takes the bulk modulus from the static crystal's 117.4 GPa to 112.7. The heat capacity at 300 K is 18.9 J/(K·mol of atoms) at constant volume, and 19.0 at constant pressure."], "on_the_method": {"caveats": ["The phonons are on a dense mesh, with the crystal pulled and pushed a little. The axes are those of its cell in Fddd, with a = 6.01, b = 9.82 and c = 11.86 Å. The values along them are very unsure: the length of our pulls alone can part two equivalent directions by 10 × 10⁻⁶/K, as it did when hcp Zr was treated as orthorhombic."]}}, "run_times": {"this_calculation": ["The learned potential PET-OMAD, relaxation (14 atoms): 10 s on 4 vCPUs (AMD EPYC).", "The learned potential PET-OMAD, relaxation, and quasi-harmonic phonons in supercells (14-atom unit cell): 2.2 min on 4 vCPUs (AMD EPYC).", "Together these used 9.3 vCPU-minutes."]}}